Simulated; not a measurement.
{"formula": "Zn3BeTe4", "space_group": "I-42m", "property": "point defect", "of": {"defect": "Li on Zn's site", "site": ["Zn", "2a", 0, 0, 0]}, "method": {"name": "HSE06 supercell at one k-point, with the atoms held where r²SCAN+rVV10 left them after a search in PBEsol, and corrected for its size", "program": "VASP 6.6.1, with our DFT code for the band gap and the permittivities, and pydefect 0.10.1 for the correction"}, "notes": ["Only the nearest neighbours are listed, so longer bonds may be left out.", "The remaining notes are on the crystal's structure and ground state.", "The gap in r²SCAN+rVV10 is typically 20 to 30% too narrow, by our tests.", "With spin–orbit coupling a gap in r²SCAN+rVV10 is usually too narrow, so it needn't be nearer the real one than the gap without."], "caution": "Some of these results are doubtful; see the notes after them.", "values": {"host_band_gap_eV": 2.78, "stable_charges": [0, -1], "transition_levels": [{"charges": "0/-1", "above_valence_band_eV": 0.07, "below_conduction_band_eV": 2.72, "kind": "shallow acceptor"}]}, "structure": {"cell": {"a": 5.972, "c": 11.918}, "sites": [["Zn", "2a", 0, 0, 0], ["Zn", "4d", 0, 0.5, 0.25], ["Be", "2b", 0, 0, 0.5], ["Te", "8i", 0.2368, 0.2368, 0.3802]], "relaxed_in": "r²SCAN+rVV10", "starting_structure": "a calculated one from the Alexandria database"}, "ground_state": {"method": "r²SCAN+rVV10", "program": "our DFT code", "energy_above_hull_meV_per_atom": 6, "magnetic_order": "none"}, "notes_on_the_results": {"notes": ["Charges from +1 to −1 were calculated, in a supercell of 48 atoms whose images lie 11.2 Å apart. There, at one mean-value k-point, away from Γ, VASP relaxed nine defect structures with PBEsol, and then, with r²SCAN+rVV10, the best at each charge that the defect held. A relaxation stops, often at its first step in the second functional, once it is predicted to gain under 4 meV more in the first or 8 meV in the second, and that gain is counted. One that runs out of steps may have up to 50 meV left. The size correction (after Kumagai and Oba) uses a static permittivity of 9.8 to 9.9 by axis. Of two sites it is on the one that is lowest at a charge of −1, by 0.09 eV in PBEsol. Its other charges were started only there, and on another site its levels may differ.", "VASP then ran HSE06 on two of the defect's structures and on the perfect cell, with the atoms held. Those are the states that were stable in r²SCAN or might become so, and the hybrid hasn't tested any other charge. The valence-band top is the perfect cell's highest level, moved by r²SCAN's step from its k-point to the true top, and the gap of 2.8 eV is HSE06's by our DFT code. These values leave out spin–orbit coupling, which narrows the ground state's gap by 0.27 eV.", "As the Fermi level rises through the gap, the defect's charge goes from 0 to −1. (0/−1) is shallow: no deeper state of its hole was found, and a hydrogen-like model with a calculated band mass of 0.48 free-electron masses binds it by roughly 0.067 eV. No positive state was found to be stable in the gap.", "Counting from the valence-band top, the study from r²SCAN+rVV10's energies, in the same gap, has (0/−1) shallow, about 0.067 eV from the valence-band top by a hydrogen-like model.", "At a charge of −1, it has 4 Te at 2.67 Å, where Zn had 4 Te at 2.64 Å.", "In HSE06 some of the charge is in a band at a charge of 0, so that state is left out.", "These further numbers aren't settled. A state at a charge of 0 isn't counted, since some of the charge is in a band. If it is counted, then by HSE06's own states, at 0 and −1, (0/−1) lies 0.19 eV above the valence-band top. The energy of so spread a hole depends on the cell. At its one k-point, the perfect crystal's highest filled level lies 0.14 eV below the valence-band top, and the hole gains up to 0.10 eV by exchange with itself.", "A shallow level's depth isn't the hybrid's own, since the model takes its mass and permittivity from the study in r²SCAN. HSE06 often makes so wide a gap too narrow, by a few tenths of an eV or, in the widest, by over 2 eV, so levels may lie further from one edge or both than is given, and one just inside the true gap may be missed."], "on_the_method": {"known_error": "Only two deep acceptors' levels were checked, which were 0.06 and 0.13 eV deeper than measured."}}, "run_times": {"this_property": ["Our DFT code, r²SCAN single point, 2 runs (8 atoms): 8 s (200 k-points) and 13 s (75 k-points) on 4 vCPUs.", "Our DFT code, r²SCAN single point with band energies, 2 runs (8 atoms, 75 k-points): 8 s (bands at 25 k-points) and 21 s (bands at 49 k-points) on 4 vCPUs.", "Our DFT code, HSE06 single point with band energies (8 atoms, 75 k-points, bands at 4 k-points): 79 s on 16 vCPUs (AMD EPYC).", "Our DFT code, r²SCAN single point with band energies (8 atoms, 5×5×5 k-mesh, bands at 4 k-points): 10 s on 4 vCPUs (AMD EPYC).", "Our DFT code, r²SCAN DFPT Γ-point phonons, permittivity and Born charges with their ground state (8 atoms, 75 k-points, 7×7×7 k-mesh for the density and further k-points of its own for the field's response): 51 s on 16 vCPUs (AMD EPYC).", "pydefect, finite-size charge corrections, 9 runs: 2 s each on 4 vCPUs (AMD EPYC), summing to 18 s.", "Its runs, timed or not, include those on the perfect crystal, and the semilocal search for the defect's structures."]}}